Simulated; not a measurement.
{"formula": "InTa(PO4)2(SO4)", "space_group": "Cc", "property": "point defect", "of": {"defect": "In on Ta's site"}, "method": {"name": "HSE06 supercell at one k-point, with the atoms held where r²SCAN left them after a search in PBEsol, and corrected for its size", "program": "VASP 6.6.1, with our DFT code for the band gap and the permittivities, and pydefect 0.10.1 for the correction", "known_error": "This sort of defect wasn't checked systematically, but donors' levels deeper than 0.1 eV were 0.3 eV from measured ones on average, and anion vacancies' 0.5 eV; it binds localised holes less deeply than our study in r²SCAN, by up to 2 eV in the widest gaps."}, "notes": ["Charges from 0 to −2 were calculated, in a supercell of 102 atoms whose images lie 9.4 Å apart. There, at one mean-value k-point, away from Γ, VASP relaxed nine defect structures with PBEsol, and then, with r²SCAN, the best at each charge that the defect held. A relaxation stops, often at its first step in the second functional, once it is predicted to gain under 4 meV more in the first or 8 meV in the second, and that gain is counted. One that runs out of steps may have up to 50 meV left. The size correction (after Kumagai and Oba) uses a static permittivity of 7.8 to 9.2 by axis.", "The remaining notes are on the crystal's structure and ground state.", "In a wide-gap oxide of Ti, V, Nb, Ta, Mo or W, the gap in r²SCAN is typically 0 to 15% below the measured edge of absorption, by our tests."], "caution": "Some of these results are doubtful; see the notes after them.", "structure": {"cell": {"a": 14.635, "b": 8.496, "c": 9.374, "beta": 121.42}, "sites": [["In", "4a", 0.0069, 0.2463, 0.0179], ["Ta", "4a", 0.2061, 0.2586, 0.6148], ["P", "4a", 0.1078, 0.4658, 0.8152], ["P", "4a", 0.4628, 0.3917, 0.8137], ["S", "4a", 0.2503, 0.0971, 0.3188], ["O", "4a", 0.0242, 0.4351, 0.1765], ["O", "4a", 0.0646, 0.3398, 0.8747], ["O", "4a", 0.0559, 0.1979, 0.4676], ["O", "4a", 0.1796, 0.2073, 0.1891], ["O", "4a", 0.1889, 0.4276, 0.4662], ["O", "4a", 0.1786, 0.3861, 0.7544], ["O", "4a", 0.2391, 0.1082, 0.4679], ["O", "4a", 0.2198, 0.0679, 0.7569], ["O", "4a", 0.3599, 0.122, 0.363], ["O", "4a", 0.3593, 0.2899, 0.7534], ["O", "4a", 0.4443, 0.4489, 0.3622], ["O", "4a", 0.4864, 0.4011, 0.6762]], "relaxed_in": "r²SCAN", "starting_structure": "a calculated one from the Materials Project"}, "values": {"stable_charges": null, "transition_levels": null}, "ground_state": {"method": "r²SCAN", "program": "our DFT code", "energy_above_hull_meV_per_atom": 40, "magnetic_order": "none"}, "notes_on_the_results": {"notes": ["VASP then ran HSE06 on three of the defect's structures and on the perfect cell, with the atoms held. Those are the states that were stable in r²SCAN or might become so, and the hybrid hasn't tested any other charge. The valence-band top is the perfect cell's highest level, moved by r²SCAN's step from its k-point to the true top, and the gap of 5.0 eV is HSE06's by our DFT code. These values leave out spin–orbit coupling, which narrows the ground state's gap by 0.06 eV.", "Its levels in HSE06 aren't settled, since not every run finished soundly.", "Counting from the valence-band top, the study from r²SCAN's energies, in the same gap, has (0/−1) unsettled at 0.55 eV; (−1/−2) at 2.30 eV. That study's energy at a charge of −1 isn't plain r²SCAN's, whose self-interaction tends to spread a carrier. The trapped hole's energy is taken from its orbital, as calculated in the same structure without that carrier. Not all of that study's levels are settled.", "These further numbers aren't settled. By HSE06's own states, at −1 and −2, (−1/−2) lies 1.40 eV above the valence-band top.", "The remaining notes are on the crystal's structure and ground state.", "The crystal's relaxation moved far from the starting structure."]}, "run_times": {"this_property": ["Our DFT code, r²SCAN single point (34 atoms, 24 k-points): 43 s on 4 vCPUs (Intel Xeon).", "Our DFT code, HSE06 single point with band energies (34 atoms, 16 k-points, bands at 1 k-point): 4.8 min on 16 vCPUs (Intel Xeon).", "Our DFT code, r²SCAN single point with band energies (34 atoms, 36 k-points, bands at 4 k-points): 12 s on 16 vCPUs (Intel Xeon).", "Our DFT code, r²SCAN DFPT Γ-point phonons, permittivity and Born charges with their ground state (34 atoms, 24 k-points, further k-points of its own for the field's response): 6.3 min on 16 vCPUs (Intel Xeon).", "pydefect, finite-size charge corrections, 18 runs: 2 to 4 s each on 4 vCPUs, summing to 48 s.", "Its runs, timed or not, include those on the perfect crystal, and the semilocal search for the defect's structures."]}}